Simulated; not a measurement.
{"material": "MgAl₂Se₄ on HgI₂", "family": "stacked monolayers of unlike semiconductors", "design": {"first": "HgI2", "second": "MgAl2Se4"}, "what": "The band offsets of one monolayer on another. The barrier for an electron is the second sheet's conduction edge less the first's, and for a hole the first's valence edge less the second's. Where a sheet's two faces are of different elements, the one named last faces the other sheet. A polar sheet's free structure may be given either way up. No sheet's stability was tested. Structures are Cartesian, in Å.", "method": "The programs are VASP 6.6.1 (our patched build r9) and our DFT code, both without spin polarisation. Each free sheet is relaxed in r²SCAN+rVV10 in VASP, within its structure type, after a rough relaxation in PBEsol. Its band edges against the vacuum are from HSE06 in VASP, plus a shift by spin–orbit coupling. Its r²SCAN edges, which are given for comparison, are also VASP's, without the coupling. For HgI₂, the spin–orbit shift is from r²SCAN in VASP. For MgAl₂Se₄, the spin–orbit shift is from r²SCAN in VASP. A slightly strained common cell gives the spacing, the binding and the dipole that joining makes, which is added to the offsets. The stack is relaxed in r²SCAN+rVV10 in VASP, with no dipole correction, and then in our DFT code, with a dipole correction, to forces of 0.03 eV/Å. Its binding and dipole are from single points in r²SCAN+rVV10 in our DFT code, with a dipole correction and without spin–orbit coupling. The common cell stands for a twisted or incommensurate stack, on which the spacing and binding depend. The sheets' mixing of states and screening of each other are left out, as are excitons, and an alloy is one ordered cell. The check against measurements used only VASP, with spin–orbit shifts from r²SCAN, so the steps in our DFT code are untested against measurement.", "check_against_measurements": {"summary": "No barrier for electrons was scored against a measurement in this family. Five between dichalcogenides of Mo, W or Pt were missed by 0.07 eV on average (Baranowski 2017, Li 2021, Catanzaro 2023, Zhao 2024, Zhang 2025). The one that was found for another sheet, from MoS₂ into BN, is converted from two measurements for holes that disagree (Xing 2020, Huberich 2026), and the calculation is 1.3 eV under their mean. The barrier for holes failed its check, mostly through doubtful measurements that it missed by up to 2.8 eV, as from WSe₂ into SnS₂ (Zribi 2019). It was 0.4 to 0.5 eV too small into BN from three dichalcogenides (Ulstrup 2019, Sushko 2020, Magorrian 2022), and 0.4 too large from MoSe₂ into PbI₂ (Xiao 2020). From WS₂ into GaS it is 0.97 eV, against 0.58 for stoichiometric GaS and 0.92 for a sulphur-poor film (Lu 2021). The least change below is a guess from those misses. No binding energy was checked.", "properties": {"barrier for electrons": {"bar": "unchecked", "least_change_taken_as_resolved": "0.6 eV"}}, "failed": {"barrier for holes": "an error in a change of 1.12 eV, against a bar of 0.35 and 1.07 for predicting no change, mostly through three doubtful measurements among nine"}}, "caution": "Some of these results are doubtful; see the notes after them.", "first": {"name": "HgI2", "formula": "HgI2", "structure_type": "tetrahedra that share corners, as in red HgI₂", "edges_against_the_facing_vacuum_eV": {"r2SCAN": {"valence": -6.409, "conduction": -4.161}, "HSE06": {"valence": -6.797, "conduction": -3.962}, "HSE06_with_spin_orbit_shift": {"valence": -6.471, "conduction": -3.911}}, "edges_in_this_cell's_zone": ["0.04 Å⁻¹ from Γ", "0.04 Å⁻¹ from Γ"], "gap_eV": 2.56, "least_direct_gap_eV": 2.56, "vacuum_rise_from_far_to_facing_side_eV": -0.0, "before_relaxing": {"symbols": ["Hg", "I", "I"], "cell": [[4.357, 0.0, 0.0], [0.0, 4.357, 0.0], [0.0, 0.0, 17.43608]], "positions": [[0.0, 0.0, 8.71804], [2.1785, 0.0, 7.0], [0.0, 2.1785, 10.43608]]}, "relaxed": {"symbols": ["Hg", "I", "I"], "cell": [[4.359202, 0.0, 0.0], [0.0, 4.359202, 0.0], [0.0, 0.0, 17.593845]], "positions": [[0.0, 0.0, 8.796923], [2.179601, 0.0, 7.0], [0.0, 2.179601, 10.593845]]}}, "second": {"name": "MgAl2Se4", "formula": "MgAl2Se4", "structure_type": "octahedra between two planes of tetrahedra", "edges_against_the_facing_vacuum_eV": {"r2SCAN": {"valence": -5.153, "conduction": -3.225}, "HSE06": {"valence": -5.462, "conduction": -3.23}, "HSE06_with_spin_orbit_shift": {"valence": -5.329, "conduction": -3.228}}, "edges_in_this_cell's_zone": ["Γ", "Γ"], "gap_eV": 2.101, "least_direct_gap_eV": 2.101, "vacuum_rise_from_far_to_facing_side_eV": 0.0, "before_relaxing": {"symbols": ["Mg", "Se", "Se", "Al", "Al", "Se", "Se"], "cell": [[3.92225, 0.0, 0.0], [-1.961125, 3.396768, 0.0], [0.0, 0.0, 23.64387]], "positions": [[0.0, 0.0, 11.821935], [1.961125, 1.132256, 13.259772], [-0.0, 2.264512, 10.384098], [1.961125, 1.132256, 15.570261], [-0.0, 2.264512, 8.073609], [0.0, 0.0, 16.64387], [0.0, 0.0, 7.0]]}, "relaxed": {"symbols": ["Mg", "Se", "Se", "Al", "Al", "Se", "Se"], "cell": [[3.870182, 0.0, 0.0], [-1.935091, 3.351676, 0.0], [0.0, 0.0, 23.573022]], "positions": [[0.0, 0.0, 11.786511], [1.935091, 1.117225, 13.23052], [0.0, 2.234451, 10.342501], [1.935091, 1.117225, 15.516418], [0.0, 2.234451, 8.056604], [0.0, 0.0, 16.573022], [0.0, 0.0, 7.0]]}}, "alignment": "type II, with electrons in HgI₂ and holes in MgAl₂Se₄, 1.46 eV apart", "barriers_from_first_into_second_eV": {"electron": 0.638, "hole": -1.097}, "stack": {"principal_strains": [[0.0305, -0.0169], [0.0179, -0.028]], "spacing_A": 3.629, "rigid_binding_meV_per_A2": 9.22, "rise_of_second_sheet_by_the_dipole_eV": -0.046, "before_relaxing": {"symbols": ["Hg", "I", "I", "Hg", "I", "I", "Hg", "I", "I", "Hg", "I", "I", "Hg", "I", "I", "Hg", "I", "I", "Hg", "I", "I", "Hg", "I", "I", "Mg", "Se", "Se", "Al", "Al", "Se", "Se", "Mg", "Se", "Se", "Al", "Al", "Se", "Se", "Mg", "Se", "Se", "Al", "Al", "Se", "Se", "Mg", "Se", "Se", "Al", "Al", "Se", "Se", "Mg", "Se", "Se", "Al", "Al", "Se", "Se", "Mg", "Se", "Se", "Al", "Al", "Se", "Se", "Mg", "Se", "Se", "Al", "Al", "Se", "Se", "Mg", "Se", "Se", "Al", "Al", "Se", "Se", "Mg", "Se", "Se", "Al", "Al", "Se", "Se", "Mg", "Se", "Se", "Al", "Al", "Se", "Se", "Mg", "Se", "Se", "Al", "Al", "Se", "Se", "Mg", "Se", "Se", "Al", "Al", "Se", "Se"], "cell": [[9.996534, 0.0, 0.0], [2.448812, 15.406069, 0.0], [0.0, 0.0, 30.640867]], "positions": [[8.390544, 13.480311, 8.796923], [6.363143, 12.517431, 7.0], [9.334009, 11.554552, 10.593845], [10.277474, 9.628793, 8.796923], [8.250074, 8.665914, 7.0], [1.224406, 7.703035, 10.593845], [4.335742, 11.554552, 8.796923], [2.308341, 10.591673, 7.0], [5.279207, 9.628793, 10.593845], [6.222673, 7.703035, 8.796923], [4.195272, 6.740155, 7.0], [7.166138, 5.777276, 10.593845], [8.109603, 3.851517, 8.796923], [6.082202, 2.888638, 7.0], [9.053068, 1.925759, 10.593845], [2.167871, 5.777276, 8.796923], [10.137004, 4.814397, 7.0], [3.111336, 3.851517, 10.593845], [4.054802, 1.925759, 8.796923], [2.027401, 0.962879, 7.0], [4.998267, -0.0, 10.593845], [0.0, 0.0, 8.796923], [10.417945, 14.44319, 7.0], [3.392277, 13.480311, 10.593845], [9.2191, 14.29223, 18.854356], [7.836284, 12.580445, 17.410347], [9.989713, 12.152498, 20.298366], [7.836284, 12.580445, 15.124449], [9.989713, 12.152498, 22.584263], [9.2191, 14.29223, 14.067845], [9.2191, 14.29223, 23.640867], [5.682854, 13.008391, 18.854356], [4.300038, 11.296606, 17.410347], [6.453468, 10.868659, 20.298366], [4.300038, 11.296606, 15.124449], [6.453468, 10.868659, 22.584263], [5.682854, 13.008391, 14.067845], [5.682854, 13.008391, 23.640867], [8.606897, 10.440713, 18.854356], [7.224081, 8.728928, 17.410347], [9.37751, 8.300981, 20.298366], [7.224081, 8.728928, 15.124449], [9.37751, 8.300981, 22.584263], [8.606897, 10.440713, 14.067845], [8.606897, 10.440713, 23.640867], [2.146609, 11.724552, 18.854356], [10.760326, 10.012767, 17.410347], [2.917222, 9.58482, 20.298366], [10.760326, 10.012767, 15.124449], [2.917222, 9.58482, 22.584263], [2.146609, 11.724552, 14.067845], [2.146609, 11.724552, 23.640867], [5.070651, 9.156874, 18.854356], [3.687835, 7.445089, 17.410347], [5.841265, 7.017142, 20.298366], [3.687835, 7.445089, 15.124449], [5.841265, 7.017142, 22.584263], [5.070651, 9.156874, 14.067845], [5.070651, 9.156874, 23.640867], [7.994694, 6.589195, 18.854356], [6.611878, 4.87741, 17.410347], [8.765307, 4.449463, 20.298366], [6.611878, 4.87741, 15.124449], [8.765307, 4.449463, 22.584263], [7.994694, 6.589195, 14.067845], [7.994694, 6.589195, 23.640867], [1.534406, 7.873035, 18.854356], [10.148123, 6.161249, 17.410347], [2.305019, 5.733302, 20.298366], [10.148123, 6.161249, 15.124449], [2.305019, 5.733302, 22.584263], [1.534406, 7.873035, 14.067845], [1.534406, 7.873035, 23.640867], [4.458448, 5.305356, 18.854356], [3.075632, 3.593571, 17.410347], [5.229062, 3.165624, 20.298366], [3.075632, 3.593571, 15.124449], [5.229062, 3.165624, 22.584263], [4.458448, 5.305356, 14.067845], [4.458448, 5.305356, 23.640867], [7.382491, 2.737678, 18.854356], [5.999675, 1.025893, 17.410347], [8.153104, 0.597946, 20.298366], [5.999675, 1.025893, 15.124449], [8.153104, 0.597946, 22.584263], [7.382491, 2.737678, 14.067845], [7.382491, 2.737678, 23.640867], [0.922203, 4.021517, 18.854356], [9.53592, 2.309732, 17.410347], [1.692816, 1.881785, 20.298366], [9.53592, 2.309732, 15.124449], [1.692816, 1.881785, 22.584263], [0.922203, 4.021517, 14.067845], [0.922203, 4.021517, 23.640867], [3.846246, 1.453839, 18.854356], [4.912241, 15.148123, 17.410347], [7.065671, 14.720176, 20.298366], [4.912241, 15.148123, 15.124449], [7.065671, 14.720176, 22.584263], [3.846246, 1.453839, 14.067845], [3.846246, 1.453839, 23.640867], [0.31, 0.17, 18.854356], [11.372529, 13.864284, 17.410347], [3.529425, 13.436337, 20.298366], [11.372529, 13.864284, 15.124449], [3.529425, 13.436337, 22.584263], [0.31, 0.17, 14.067845], [0.31, 0.17, 23.640867]]}, "relaxed": {"symbols": ["Hg", "I", "I", "Hg", "I", "I", "Hg", "I", "I", "Hg", "I", "I", "Hg", "I", "I", "Hg", "I", "I", "Hg", "I", "I", "Hg", "I", "I", "Mg", "Se", "Se", "Al", "Al", "Se", "Se", "Mg", "Se", "Se", "Al", "Al", "Se", "Se", "Mg", "Se", "Se", "Al", "Al", "Se", "Se", "Mg", "Se", "Se", "Al", "Al", "Se", "Se", "Mg", "Se", "Se", "Al", "Al", "Se", "Se", "Mg", "Se", "Se", "Al", "Al", "Se", "Se", "Mg", "Se", "Se", "Al", "Al", "Se", "Se", "Mg", "Se", "Se", "Al", "Al", "Se", "Se", "Mg", "Se", "Se", "Al", "Al", "Se", "Se", "Mg", "Se", "Se", "Al", "Al", "Se", "Se", "Mg", "Se", "Se", "Al", "Al", "Se", "Se", "Mg", "Se", "Se", "Al", "Al", "Se", "Se"], "cell": [[9.996534, 0.0, 0.0], [2.448812, 15.406069, 0.0], [0.0, 0.0, 30.869056]], "positions": [[7.765804, 12.712915, 8.745386], [5.746806, 11.731752, 7.030143], [8.710767, 10.748984, 10.531274], [9.645031, 8.77313, 8.750569], [7.585221, 7.808269, 7.065722], [10.529103, 6.877616, 10.643842], [3.705731, 10.740046, 8.726491], [1.664566, 9.763444, 7.030033], [4.570888, 8.789465, 10.568528], [5.579133, 6.833949, 8.804192], [3.527059, 5.878878, 7.107803], [6.521531, 4.973995, 10.701049], [7.480399, 3.036911, 8.894752], [5.473557, 2.104613, 7.141343], [8.464393, 1.118952, 10.706035], [1.522823, 4.929323, 8.86317], [9.48946, 3.985056, 7.140794], [2.491492, 3.046154, 10.719724], [3.44234, 1.149816, 8.868486], [1.441333, 0.212928, 7.109075], [4.460385, -0.785119, 10.643542], [-0.613823, -0.750582, 8.804793], [9.82733, 13.690665, 7.064176], [2.856418, 12.706432, 10.564058], [9.398399, 14.527472, 19.054231], [8.029976, 12.778276, 17.627241], [10.153226, 12.423076, 20.50997], [7.988627, 12.873281, 15.345457], [10.19614, 12.326939, 22.791796], [9.363631, 14.590073, 14.250055], [9.433475, 14.450151, 23.845402], [5.863138, 13.24358, 19.066156], [4.495498, 11.49309, 17.641095], [6.616592, 11.134807, 20.514207], [4.455217, 11.586354, 15.360985], [6.660767, 11.041739, 22.795639], [5.824869, 13.303869, 14.272525], [5.898788, 13.16488, 23.851232], [8.785595, 10.671119, 19.076395], [7.419046, 8.923756, 17.636324], [9.540437, 8.558921, 20.510948], [7.37853, 9.013366, 15.35577], [9.583599, 8.472066, 22.792445], [8.755282, 10.749005, 14.314752], [8.825079, 10.591721, 23.858527], [2.326547, 11.958256, 19.074181], [10.956554, 10.207305, 17.645647], [3.080307, 9.846526, 20.515219], [10.917208, 10.297313, 15.366189], [3.124481, 9.756666, 22.796343], [2.290608, 12.022927, 14.301064], [2.36381, 11.878704, 23.856041], [5.249136, 9.38366, 19.07435], [3.880779, 7.643407, 17.619655], [6.004227, 7.272533, 20.502422], [3.838767, 7.735872, 15.337526], [6.04606, 7.188147, 22.78494], [5.220383, 9.47653, 14.300072], [5.28889, 9.304466, 23.857907], [8.173798, 6.814786, 19.056949], [6.804033, 5.078008, 17.591037], [8.929599, 4.70719, 20.484845], [6.760141, 5.171777, 15.306778], [8.96834, 4.621736, 22.769082], [8.133736, 6.913741, 14.251003], [8.20916, 6.733321, 23.847643], [1.713401, 8.098054, 19.068113], [10.340153, 6.362603, 17.602764], [2.468646, 5.98845, 20.492717], [10.296479, 6.457143, 15.319282], [2.508689, 5.904773, 22.7763], [1.680316, 8.198558, 14.272347], [1.751116, 8.017978, 23.853923], [4.637079, 5.532952, 19.044047], [3.268088, 3.791585, 17.585965], [5.393825, 3.42764, 20.481021], [3.225268, 3.883943, 15.301528], [5.431978, 3.338833, 22.765309], [4.592805, 5.628428, 14.243593], [4.670895, 5.450946, 23.840765], [7.559941, 2.968796, 19.031324], [6.1926, 1.220481, 17.590405], [8.318311, 0.868687, 20.487354], [6.154415, 1.309044, 15.305757], [8.356816, 0.772938, 22.77073], [7.521786, 3.049672, 14.238482], [7.593366, 2.889969, 23.83353], [1.099852, 4.2513, 19.034321], [9.72862, 2.505862, 17.585142], [1.857693, 2.148578, 20.481885], [9.688311, 2.596366, 15.300419], [1.895927, 2.055889, 22.765804], [1.057433, 4.342129, 14.240737], [1.133424, 4.17008, 23.83549], [4.024014, 1.685846, 19.035062], [5.104833, 15.342346, 17.600611], [7.231017, 14.993172, 20.495588], [5.066227, 15.432, 15.31658], [7.270244, 14.895639, 22.778343], [3.990243, 1.757506, 14.240611], [4.057563, 1.609502, 23.835072], [0.488072, 0.403813, 19.042895], [11.565057, 14.060416, 17.612526], [3.693912, 13.709593, 20.503571], [11.524737, 14.153318, 15.329316], [3.734871, 13.611618, 22.785811], [0.456544, 0.470454, 14.242771], [0.522628, 0.327659, 23.839442]]}}, "notes_on_the_results": {"warnings": ["HgI₂ isn't polar when free, but distorts in the stack. By our DFT code's single point on that sheet alone, the vacuum level then rises by 0.05 eV across it (2% of the smaller gap), from the first sheet's side to the second's. The dipole and the barriers leave that step out."]}, "run_times": ["relaxation in r²SCAN+rVV10, in our DFT code (108 atoms): 171 s on 16 vCPUs (AMD EPYC).", "single point in r²SCAN+rVV10, in our DFT code, 3 runs (24 to 108 atoms): 30 to 187 s each on 16 vCPUs (AMD EPYC, Intel Xeon)."]}